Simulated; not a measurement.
{"formula": "HfPdAl2", "space_group": "P4/mmm", "property": "plasma frequency and Fermi velocity", "method": {"name": "r²SCAN", "program": "The DFT code and BoltzTraP2 26.3.1", "known_error": "In our tests on 28 metals, its plasma frequencies missed the measured ones by 13% in the median and were mostly too high, most of all in the magnets Fe and FeSn, at 1.7 and 2.6 times the measured."}, "notes": ["BoltzTraP2 interpolated the bands from 288 irreducible k-points. The sums over the Fermi surface are at 300 K, without spin–orbit coupling. The plasma frequency is Drude's, unscreened. All electrons are taken to have one mean free path λ, which isn't calculated. Correlations that make electrons heavier are left out."], "structure": {"cell": {"a": 3.027, "c": 7.112}, "sites": [["Hf", "1a", 0, 0, 0], ["Pd", "1b", 0, 0, 0.5], ["Al", "2h", 0.5, 0.5, 0.2845]], "relaxed_in": "r²SCAN", "starting_structure": "a calculated one from the Alexandria database"}, "values": {"plasma_frequency_eV": 4.85, "rms_fermi_velocity_1e5_m_per_s": 7.32, "resistivity_times_mean_free_path_1e-16_ohm_m2": 15.9, "lowest_plasma_frequency_eV": 4.75, "highest_plasma_frequency_eV": 5.06, "resistivity_times_mean_free_path_along_best_axis_1e-16_ohm_m2": 15.8, "resistivity_times_mean_free_path_along_worst_axis_1e-16_ohm_m2": 16.2}, "ground_state": {"method": "r²SCAN", "program": "dft", "energy_above_hull_meV_per_atom": 53, "magnetic_order": "none"}, "notes_on_the_results": {"notes": ["The plasma frequency is 4.75 eV in the ab plane and 5.06 along c, with a root mean square of 4.85. On their own k-mesh, these sums have 0.27 states per eV and atom at the Fermi level.", "The resistivity times λ is 15.8 × 10⁻¹⁶ Ω m² in the ab plane and 16.2 along c, with a harmonic mean of 15.9."]}, "run_times": {"this_property": ["r²SCAN single point with band energies, 3 runs (4 atoms, 648 k-points): from 9 s (bands at 126 k-points) to 13 s (bands at 320 k-points) on 4 vCPUs (AMD EPYC), summing to 34 s.", "BoltzTraP2, band interpolation and Boltzmann transport, 2 runs (4 atoms, 3 bands): 9 s (126 irreducible k-points) and 9 s (288 irreducible k-points) on 4 vCPUs (AMD EPYC).", "Together these used 3.5 vCPU-minutes."]}}